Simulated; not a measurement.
{"material": "amorphous N₅₅Si₄₅ at 2.443 g/cm³", "family": "covalent amorphous films", "design": {"base": "Si", "second": "N", "second_percent": 55, "third": null, "third_percent": 0, "fourth": null, "fourth_percent": 0, "packing": 81}, "nominal_atomic_percent": {"N": 55.0, "Si": 45.0}, "method": "One cell of this glass, which learned potentials quenched from the melt and DFT then relaxed. One cell's values scatter about the glass's. Springs hindered gas molecules from forming while it was hot, and where there is Si they also hinder any O from bonding to C or H. The density is an input. So fast a quench leaves far more dangling bonds than a real film has, and the composition may really crystallise or unmix. VASP then calculated the cells in r²SCAN+rVV10 at one k-point, without spin. A cell counts as relaxed if no force is over 0.15 eV/Å. A learned potential proposes how the ions follow a strain or a field, and directions in which it slides are pinned. That can leave one cell's modulus a fifth too high. The moduli are Voigt's averages, an upper bound. Neighbours are counted within 0.4 Å of the sum of their covalent radii but not across four-membered rings, and their means are over the atoms other than hydrogen. The mean bond length averages each kind of bond's median, and leaves out bonds to hydrogen. The formation energy is from the elements' crystals and molecules, whose runs had their own cutoff and k-meshes, with no correction. The electrons' responses are plain r²SCAN's. The spectrum is of independent electrons on a finer mesh, with the empty bands raised by HSE06's shift. The index is at 633 nm, from ε∞ in a finite field, with that spectrum's dispersion. A defect's absorption can pull a cell's index below √ε∞.", "check_against_measurements": {"summary": "Against measurements on deposited films, at their measured densities, this method's mean error, and its root-mean-square error in a change, were: Young's modulus 15% high and 31% (9 cases, and 4 with no value); index 31% high and 76% (10 cases, and 7 with no value); dielectric constant κ 4% low and 23% (13 cases, and 1 with no value). Over amorphous materials of all sorts, they were 1% high and 2% for 50 bond lengths, and 1% high and 13% for 53 coordination numbers. The index did no better than predicting no change. No formation energy or thermal conductivity was compared.", "properties": {"Young's modulus": {"bar": "missed, with an error in a change of 31%, against a bar of 22% and 143% for predicting no change", "least_change_taken_as_resolved": "37%"}, "dielectric constant κ": {"bar": "missed, with an error in a change of 23%, against a bar of 15% and 40% for predicting no change", "least_change_taken_as_resolved": "27%"}, "mean bond length": {"bar": "missed, with an error in a change of 2.7% among films, against a bar of 2% and 22% for predicting no change", "least_change_taken_as_resolved": "4%"}, "mean coordination number": {"bar": "missed, with an error in a change of 13% (15% among films), against a bar of 10% and 69% for predicting no change", "least_change_taken_as_resolved": "17%"}}, "failed": {"refractive index": "an error in a change of 76%, against a bar of 3.5% and 18% for predicting no change"}}, "atoms_in_the_cell": {"N": 56, "Si": 46}, "density_g_per_cm3": 2.443, "youngs_modulus_gpa": 161.999, "mean_coordination": 3.314, "mean_bond_length_angstrom": 1.776, "formation_energy_ev_per_atom": -0.887, "pressure_gpa": -6.464, "static_dielectric_constant": 7.826, "refractive_index": 1.974, "bulk_modulus_gpa": 96.758, "shear_modulus_gpa": 66.341, "electronic_dielectric_constant": 4.13, "hse06_gap_between_levels_at_gamma_ev": 0.791, "failures": [], "structure_from_the_learned_potential": {"cubic_cell_side_angstrom": 11.217, "positions_angstrom": {"N": [[2.366, 7.596, 8.0], [9.568, 1.998, 10.104], [8.295, 0.425, 0.851], [4.203, 10.572, 10.655], [11.169, 2.962, 5.581], [2.769, 8.762, 1.423], [9.753, 2.827, 1.536], [9.975, 3.94, 7.932], [7.014, 9.901, 9.996], [2.895, 2.631, 5.407], [8.24, 2.364, 6.251], [1.318, 8.42, 5.476], [9.575, 5.377, 5.612], [0.589, 7.321, 3.061], [8.168, 6.013, 8.228], [2.561, 0.558, 1.334], [9.76, 7.556, 10.122], [8.732, 9.186, 7.89], [1.346, 5.377, 5.25], [6.033, 10.963, 2.513], [8.024, 7.751, 5.659], [10.506, 7.33, 7.35], [3.279, 5.095, 7.19], [5.51, 8.589, 0.733], [4.157, 5.046, 4.654], [0.954, 10.165, 3.096], [4.693, 0.108, 5.111], [5.892, 2.905, 4.67], [4.928, 7.527, 6.748], [6.316, 9.857, 6.961], [10.808, 4.695, 3.247], [7.83, 0.581, 8.364], [0.037, 8.897, 0.781], [5.441, 5.548, 8.898], [6.863, 5.86, 4.094], [9.834, 10.389, 10.02], [4.622, 6.932, 2.647], [11.112, 0.485, 0.859], [6.085, 4.904, 6.59], [1.741, 10.236, 10.346], [0.984, 0.21, 5.619], [8.152, 1.388, 3.544], [5.88, 8.742, 4.333], [10.231, 9.821, 5.601], [7.377, 3.293, 8.686], [5.473, 1.471, 7.038], [4.924, 8.231, 9.351], [9.102, 4.808, 10.55], [10.4, 1.05, 7.605], [3.728, 10.271, 7.876], [2.833, 1.497, 9.625], [0.259, 9.598, 7.979], [7.07, 6.789, 10.802], [8.45, 8.811, 0.966], [0.791, 1.91, 3.256], [4.128, 6.377, 11.191]], "Si": [[7.484, 2.17, 4.769], [7.395, 10.143, 8.292], [8.561, 6.24, 9.966], [3.035, 11.061, 9.406], [4.982, 10.989, 6.864], [4.82, 5.852, 7.276], [11.038, 10.884, 6.837], [0.925, 8.181, 7.201], [6.89, 4.83, 8.134], [9.44, 0.725, 9.011], [10.067, 8.782, 8.889], [7.104, 1.957, 7.632], [1.221, 1.844, 4.999], [9.067, 3.567, 9.489], [10.88, 3.113, 2.609], [9.716, 1.516, 0.566], [9.913, 7.844, 0.64], [5.859, 4.659, 4.925], [0.585, 9.919, 4.751], [7.047, 7.81, 1.011], [6.264, 7.274, 3.181], [2.62, 2.019, 11.193], [7.437, 0.564, 2.309], [5.496, 6.771, 10.093], [3.616, 6.396, 3.83], [1.053, 0.527, 2.177], [3.924, 8.467, 7.971], [2.14, 5.827, 8.369], [5.522, 10.372, 3.929], [9.348, 8.549, 6.429], [9.977, 2.599, 6.817], [8.302, 10.187, 11.134], [3.536, 4.964, 10.359], [8.535, 6.402, 4.59], [10.286, 6.391, 2.686], [6.332, 8.368, 5.995], [1.11, 8.712, 2.103], [11.013, 4.605, 4.965], [4.106, 7.681, 1.175], [2.83, 4.424, 5.678], [0.173, 10.363, 11.022], [1.512, 6.995, 4.504], [9.632, 5.616, 7.364], [5.419, 9.453, 10.461], [4.627, 1.899, 5.475], [2.893, 10.305, 0.5]]}}, "structure_relaxed_by_dft": {"cubic_cell_side_angstrom": 11.217, "positions_angstrom": {"N": [[2.384, 7.635, 8.0], [9.563, 1.992, 10.131], [8.326, 0.447, 0.881], [4.182, 10.648, 10.623], [11.178, 2.945, 5.626], [2.757, 8.718, 1.371], [9.761, 2.851, 1.543], [9.946, 3.907, 7.966], [7.01, 9.942, 10.022], [2.91, 2.608, 5.404], [8.252, 2.342, 6.288], [1.23, 8.357, 5.483], [9.607, 5.379, 5.668], [0.636, 7.249, 3.01], [8.185, 6.005, 8.256], [2.61, 0.329, 1.688], [9.753, 7.563, 10.146], [8.713, 9.165, 7.944], [1.376, 5.334, 5.198], [6.126, 10.931, 2.57], [8.026, 7.735, 5.686], [10.479, 7.337, 7.394], [3.288, 5.061, 7.179], [5.497, 8.626, 0.743], [4.175, 5.033, 4.651], [0.808, 10.075, 3.132], [4.683, 0.093, 5.113], [5.904, 2.896, 4.701], [4.944, 7.507, 6.766], [6.341, 9.859, 6.952], [10.778, 4.669, 3.29], [7.836, 0.577, 8.381], [0.061, 8.911, 0.755], [5.446, 5.557, 8.914], [6.876, 5.867, 4.11], [9.832, 10.407, 10.047], [4.623, 6.935, 2.646], [11.125, 0.496, 0.906], [6.108, 4.902, 6.606], [1.752, 10.395, 10.37], [0.969, 0.176, 5.635], [8.182, 1.429, 3.563], [5.884, 8.713, 4.347], [10.207, 9.821, 5.673], [7.375, 3.29, 8.717], [5.503, 1.446, 7.029], [4.973, 8.272, 9.345], [9.097, 4.813, 10.572], [10.401, 1.034, 7.639], [3.749, 10.224, 7.847], [2.83, 1.46, 9.005], [0.244, 9.568, 8.017], [7.094, 6.826, 10.815], [8.453, 8.838, 0.976], [0.748, 1.87, 3.308], [4.203, 6.382, 11.181]], "Si": [[7.49, 2.161, 4.81], [7.392, 10.141, 8.312], [8.559, 6.249, 9.985], [3.033, 11.06, 9.328], [4.987, 10.969, 6.864], [4.806, 5.83, 7.284], [11.056, 10.87, 6.882], [0.927, 8.135, 7.238], [6.892, 4.827, 8.154], [9.438, 0.717, 9.041], [10.07, 8.772, 8.916], [7.099, 1.951, 7.665], [1.231, 1.812, 5.027], [9.058, 3.559, 9.525], [10.85, 3.073, 2.673], [9.75, 1.526, 0.593], [9.921, 7.897, 0.64], [5.866, 4.656, 4.939], [0.521, 9.87, 4.779], [7.029, 7.852, 1.01], [6.244, 7.286, 3.19], [2.1, 2.643, 9.842], [7.495, 0.563, 2.348], [5.512, 6.812, 10.104], [3.629, 6.388, 3.836], [1.07, 0.461, 2.247], [3.937, 8.45, 7.983], [2.13, 5.82, 8.405], [5.501, 10.349, 3.941], [9.33, 8.544, 6.481], [9.98, 2.578, 6.848], [8.303, 10.22, 11.148], [3.6, 5.034, 10.149], [8.537, 6.377, 4.65], [10.308, 6.369, 2.718], [6.331, 8.35, 6.02], [1.136, 8.699, 2.085], [11.029, 4.584, 5.008], [4.094, 7.653, 1.131], [2.848, 4.405, 5.678], [0.194, 10.412, 11.043], [1.53, 6.968, 4.493], [9.68, 5.604, 7.429], [5.4, 9.51, 10.474], [4.635, 1.885, 5.481], [2.908, 10.39, 0.56]]}}, "run_times": ["melt and quenches on learned NEPs in LAMMPS, and an anneal on PET-MAD-S 1.6, 6 runs (98 to 102 atoms): 5,099 to 6,906 s each on 4 vCPUs (AMD EPYC).", "r²SCAN+rVV10 relaxation in VASP, 6 runs (98 to 102 atoms): 384 to 2,492 s each on 16 vCPUs (AMD EPYC, Intel Xeon).", "r²SCAN response to a field in VASP, 4 runs (98 to 102 atoms): 1,297 to 2,173 s each on 16 vCPUs (AMD EPYC, Intel Xeon).", "r²SCAN response to a field in VASP (again, by damped steps, as the Born charges had missed their sum rule), 4 runs (98 to 102 atoms): 1,870 to 5,010 s each on 16 vCPUs (AMD EPYC, Intel Xeon).", "r²SCAN+rVV10 force constants in VASP, 4 runs (98 to 102 atoms): 773 to 869 s each on 16 vCPUs (AMD EPYC).", "r²SCAN+rVV10 elastic constants in VASP, 6 runs (98 to 102 atoms): 770 to 1,248 s each on 16 vCPUs (AMD EPYC, Intel Xeon).", "HSE06 levels in VASP, 4 runs (98 to 102 atoms): 92 to 218 s each on 16 vCPUs (AMD EPYC, Intel Xeon).", "r²SCAN optical spectrum in VASP, 4 runs (98 to 102 atoms): 347 to 446 s each on 16 vCPUs (AMD EPYC, Intel Xeon)."]}